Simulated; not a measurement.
{"defect": "interstitial H", "place": "5.6 Å from the electrode's outer plane at interface 1, in the orthorhombic Hf₀.₅Zr₀.₅O₂", "stack": "orthorhombic Hf₀.₅Zr₀.₅O₂ between TiN(111) electrodes with 5.6 more O per nm²", "series": ["Interstitial H, in a stack of orthorhombic Hf₀.₅Zr₀.₅O₂ between TiN(111) electrodes with 5.6 more O per nm², by its depth"], "model": "The clean cell has 374 atoms and an area of 160 Å², with sides of 15.2 and 10.5 Å. It repeats the electrode and the oxide with no vacuum, so it's a shorted capacitor with two interfaces, whose outer planes of metal are 18.1 Å apart. The electrode is 7 atomic planes of rock-salt TiN(111), ending in Ti. It's strained by +1.6% and +1.3% in the plane, to fit the oxide, which has r²SCAN's lattice. The oxide has 9 O atoms beyond its formula for each interface. Its interior is polarised across the layers, from interface 2 towards interface 1, and its planes of Hf and Zr alternate. From interface 1 to 2, its planes of 12 cations have 20, 24, 25, 24, 24, 24 and 21 O atoms before, between and after them. The oxide's first layer at interface 1 is polarised the other way, which makes a head-to-head wall about 5 Å in, with an extra O atom. The learned potential PET-MAD annealed its faces from 2200 K, with springs that kept the electrode whole and the layers from mixing. r²SCAN took the lowest of 3 such stacks, tried 14 local disturbances on it (none of the last round lowered it by over 0.06 eV), and relaxed its atoms and period. It is one model, and a real interface has many structures. The Zr atoms at the head-to-head wall can trap electrons, which then count in the charge state of a defect beside them.", "method": "Plane-wave PAW DFT, with waves that fade out about a cutoff of 510 eV and end at 561, a shifted 2×2×1 k-mesh and 0.2 eV of Gaussian smearing, extrapolated to none. The meta-GGA r²SCAN and the screened hybrid HSE06 each relaxed all the atoms, and the meta-GGA LAK is a single point on r²SCAN's structures. Each functional's last run had a search for lower electronic states, and a free spin unless a note says otherwise. A hybrid gives the oxide the widest gap of these, and is the least suited to the metal. The learned potential PET-MAD relaxed 26 starts at this site. r²SCAN relaxed 4 of the resulting forms, and then the lowest with its ions moved as for a higher and a lower charge. HSE06 began from r²SCAN's lowest, from any near rival of another charge, and with those moves if a level lay near the Fermi level. Before r²SCAN's lowest form was chosen, another learned potential relaxed 64 distortions of the best so far, and r²SCAN relaxed 1 of the new forms that it gave. The lattice is the clean stack's. Every formation energy includes r²SCAN's step to a 4×4×1 mesh, which is +0.00 eV. The oxide's band edges are its bulk's in the same functional, lined up by the potential at its inner atoms. The cell is neutral, so any charge on the defect comes from the electrodes, whose Fermi level sets it. Every value is for this cell's 6.3 × 10¹³ defects per cm², with no correction to a lone defect. Inside the oxide that density favours smaller charges, lowers a positive defect's levels and raises a negative one's. No value has vibrations or temperature.", "known_errors": "Against 10 measured barriers for electrons, in stacks with stoichiometric interfaces, HSE06 was 1.34 eV off on average (42% of their size), mostly too low. That failed our check, as it did no better between like cases than predicting no change. Against 8 measured barriers for electrons, in stacks with oxidised interfaces, HSE06 was 0.80 eV off on average (25% of their size), mostly too low. That failed our check, as it did no better between like cases than predicting no change. A defect's shift of the barrier had the measured sign in 9 of 9 cases in HSE06, as a median over sites, though 7 of those medians were under 0.1 eV. No formation energy or size of a shift was checked. Where this model's barriers differ from a real gate's, a defect inside the oxide can take another charge there, and its energy differs by about its charge times that. In r²SCAN, doubling the cell's area (at one k-point) lowered the formation energies of charged defects inside the oxide by 0.07 to 0.21 eV in HfO₂ (four cases, averaging 3.5% of their mean size) and by 0.4 to 0.5 eV in SiO₂ (three, 23%). It moved two in amorphous Al₂O₃ by −0.1 and +0.7 eV, the second of which had rebuilt the small cell's glass, and two at an interface by up to 0.06 eV. A harder search, from other random starts, agreed within 0.02 eV in 22 of 23 sampled cases, and lowered one O vacancy in a glass by 1.4 eV (23%). Both used only PET-MAD. Further starts from another learned potential lowered 5 of 50 cases by over 0.1 eV, by a median of 0.4 eV (19%) and up to 4.8, and the method says whether this case had those. No search annealed, so a lower form can still be missed, above all in a glass.", "notes": ["In LAK and r²SCAN the oxide's inner atoms hold a little charge at the Fermi level, in the tails of the electrode's states or in states of their own.", "The clean oxide has filled states of its own in its gap, 1.1 eV under the Fermi level in r²SCAN.", "With a free spin HSE06 makes a false magnet of this electrode (0.19 μB on its average atom), so its values here have no spin.", "Only places within 3 to 4 Å of one void were tried."], "conventions": "A formation energy exchanges atoms with H₂ molecules. Edges and peaks count from the Fermi level, and the near atoms' places from the defect, with z rising through the oxide from interface 1 to 2. The barrier runs from the Fermi level to the oxide's conduction edge, and HSE06's is for its own relaxed stack. The bands' shift fades towards a far electrode because the two are shorted. A peak is one in the density of Kohn–Sham states on the oxide's atoms near the defect, between −5 and +2.8 eV, and isn't a charge transition level. An orbital of both spins that lay wholly on those atoms would count as two states. The defect's charge state counts from the clean site, and is inferred from the count of electrons, the spin and the electrode's gain of Bader electrons, where those agree. Other charge states are given if they were found within 0.7 eV in r²SCAN, or 0.35 in HSE06. The electrode's gain is a tenth to four fifths of the charge, since the oxide's polarisation offsets part of it, and its outer layer can take part.", "formation_energy_eV": {"HSE06": -0.08, "LAK": -0.05, "r²SCAN": -0.06}, "inferred_charge_state": {"HSE06": "−1", "LAK": "−1", "r²SCAN": "−1"}, "electron_barrier_of_the_clean_interface_eV": {"HSE06": 0.44, "LAK": 0.12, "r²SCAN": 0.15}, "agreement_of_the_functionals": {"formation_energy": "within 0.05 eV of zero in some, with a spread of 0.03 eV"}, "relaxed_structure": {"HSE06": {"bonds_angstrom": {"H375": {"Zr191": 1.98, "Hf228": 2.03}}, "largest_move_of_a_host_atom_angstrom": {"within 5 Å": 0.22, "beyond": 0.06}, "near_atoms_angstrom": {"H375": [0.0, 0.0, 0.0], "Zr191": [0.48, -1.89, -0.38], "Hf228": [0.31, 0.2, 2.0], "O180": [-1.0, -0.92, -1.69], "O210": [1.87, -0.8, 0.88], "O215": [-0.55, -1.65, 1.46], "O216": [-1.45, 1.11, 1.39], "O205": [1.28, 1.77, 0.84], "O173": [1.55, -0.69, -1.76], "O179": [-1.04, 1.79, -1.47], "Zr192": [-2.45, 0.6, -0.41], "Zr196": [2.67, 0.78, -0.52], "Hf156": [0.09, 0.42, -2.83], "O170": [1.43, 1.84, -1.96], "Zr189": [0.52, 3.22, -0.44], "O206": [-3.11, -1.0, 0.73], "O203": [1.25, -3.51, 0.81]}}, "r²SCAN": {"bonds_angstrom": {"H375": {"Zr191": 2.0, "Hf228": 2.02, "Zr192": 2.45}}, "largest_move_of_a_host_atom_angstrom": {"within 5 Å": 0.25, "beyond": 0.08}}}, "other_minima_without_the_electronic_search": {"r²SCAN": [{"eV_higher": 0.77, "bonded_to": "two Zr and one Hf"}, {"eV_higher": 2.33, "bonded_to": "one Hf, one O and one Zr"}]}, "electrons": {"HSE06": {"oxide_edges_nearest_the_defect_in_the_clean_stack_eV": {"valence": -4.99, "conduction": 0.57}, "those_edges_as_the_layer_of_defects_shifts_them_eV": {"valence": -4.88, "conduction": 0.68}, "peaks_that_it_adds_in_that_gap": [{"eV": -3.97, "state": "filled", "states_on_the_near_atoms": 1.8, "mostly_on": ["H375", "O215"]}], "bader_electrons_gained_by_the_electrode": -0.44, "bader_charges": {"H375": -0.53, "Zr191": 2.54, "Hf228": 2.72}, "their_changes_from_the_clean_stack": {"Zr191": -0.04, "Hf228": -0.05}, "shift_of_the_oxide's_bands_eV_by_distance_from_that_interface": {"4 Å": 0.09, "7 Å": 0.11, "10 Å": 0.11, "12 Å": 0.09, "15 Å": 0.05}}, "LAK": {"oxide_edges_nearest_the_defect_in_the_clean_stack_eV": {"valence": -4.3, "conduction": 0.28}, "those_edges_as_the_layer_of_defects_shifts_them_eV": {"valence": -4.21, "conduction": 0.37}, "peaks_that_it_adds_in_that_gap": [{"eV": -3.59, "state": "filled", "states_on_the_near_atoms": 1.7, "mostly_on": ["H375", "O215"]}], "bader_electrons_gained_by_the_electrode": -0.4, "bader_charges": {"H375": -0.57, "Zr191": 2.54, "Hf228": 2.74, "Zr192": 2.69}, "their_changes_from_the_clean_stack": {"Zr191": -0.02, "Hf228": -0.04, "Zr192": -0.02}, "spin_on_the_near_atoms_muB": 0.0, "shift_of_the_oxide's_bands_eV_by_distance_from_that_interface": {"4 Å": 0.07, "7 Å": 0.09, "10 Å": 0.09, "12 Å": 0.07, "15 Å": 0.04}}, "r²SCAN": {"oxide_edges_nearest_the_defect_in_the_clean_stack_eV": {"valence": -4.15, "conduction": 0.3}, "those_edges_as_the_layer_of_defects_shifts_them_eV": {"valence": -4.06, "conduction": 0.39}, "peaks_that_it_adds_in_that_gap": [{"eV": -3.41, "state": "filled", "states_on_the_near_atoms": 1.7, "mostly_on": ["H375", "O215"]}], "bader_electrons_gained_by_the_electrode": -0.38, "bader_charges": {"H375": -0.54, "Zr191": 2.5, "Hf228": 2.68, "Zr192": 2.66}, "their_changes_from_the_clean_stack": {"Zr191": -0.02, "Hf228": -0.04, "Zr192": -0.01}, "spin_on_the_near_atoms_muB": 0.0, "shift_of_the_oxide's_bands_eV_by_distance_from_that_interface": {"4 Å": 0.07, "7 Å": 0.09, "10 Å": 0.09, "12 Å": 0.07, "15 Å": 0.04}}}, "run_times": ["search of the defect's forms with the learned potential PET-MAD (375 atoms): 726 s on 16 vCPUs (AMD EPYC).", "relaxation with r²SCAN, 8 runs (374 to 375 atoms): 123 to 5,314 s each on 32 vCPUs (AMD EPYC, AMD EPYC 9755, Intel Xeon).", "single point with r²SCAN, 4 runs (374 to 375 atoms): 703 to 2,920 s each on 32 vCPUs (AMD EPYC, AMD EPYC 9755).", "relaxations with a learned potential, and not DFT (375 atoms): 18 s on one shared H100.", "single point with HSE06, 3 runs (374 atoms): 132 to 2,319 s each on one H200.", "relaxation with HSE06, 2 runs (374 to 375 atoms): 56 to 85 s each on one H100.", "single point with HSE06 (375 atoms): 148 s on one H100.", "single point with LAK (374 atoms): 1,137 s on 32 vCPUs (AMD EPYC).", "single point with LAK (375 atoms): 70 s on one H100."]}